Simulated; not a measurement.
{"title": "Selective deposition: the packing of a layer of EtOH [ethanol] on Cu₂O(100) with 5.6 bridging OH per nm² (a model of copper's native oxide)", "series": [{"series": "Selective deposition: a layer of EtOH [ethanol] on each surface", "what_changes": "the surface"}, {"series": "Selective deposition: a layer of each inhibitor on Cu₂O(100) with 5.6 bridging OH per nm² (a model of copper's native oxide)", "what_changes": "the inhibitor"}], "layer": "a layer of C₂H₅O from EtOH, held by O–Cu bonds, in place of some of the face's OH", "equation": "EtOH + OH* → C₂H₅O* + H₂O", "notation": "A star marks what is bound to the surface.", "method": {"slab": "The slab was cut from the bulk crystal, with 4 planes of Cu, and an H on each outer O of both sides, so that every Cu is Cu(I) with two bonds. The whole slab was relaxed, and its lower half then held. Three anneals of 1.5 ps from 550 K in r²SCAN+rVV10 found no lower form. For this record DFT relaxed all but the 56 held atoms of the slab's 120 (Cu₆₄H₁₆O₄₀), in a periodic cell of 11.96 by 11.96 Å at 90° (1.43 nm²) that is 27.5 Å high.", "dft": "Plane-wave PAW DFT, with a cutoff of 540 eV (around which the plane waves fade out), the Γ point alone, Gaussian smearing of 0.01 eV and a dipole correction. Each gas is one molecule in a box, at the same cutoff. Structures were converged on r²SCAN+rVV10's own forces, nearly always to 0.04 eV/Å, and to 0.1 unless a doubt says otherwise, by our optimiser, in which a learned potential only chooses the next point. Each energy is then a single point with a search for lower electronic states, magnetic ones included. The values in HSE06-D3(BJ), optB88-vdW and rev-vdW-DF2 are such single points on r²SCAN+rVV10's structures, and not those methods' own minima or saddles.", "form": "Its form is the product of a first reaction on the clean face: condensation of its O–H with the face's O–H group.", "search": "Molecules were added one at a time, from 621 starts in all, which the potential PET-MAD (PET-MAD-S 1.6, learned from r²SCAN without spin), with D3(BJ) added, relaxed and ranked. In that search each took the lowest site that was left, and the earlier ones kept theirs, though DFT may have preferred other sites at each coverage. The best were also annealed from 450 K with a second learned potential. At each listed coverage DFT took a few steps from the best few of each search, and relaxed the lowest. A lower packing may exist."}, "known_errors": ["This method's transition states missed our check against measurements: r²SCAN+rVV10 put 18 of 19, mostly of small molecules on silicon and metals, lower against the gas than experiments do, and was off by 0.38 eV on average (76% of their mean size, or 3.7 decades in a rate at 250 °C), and rev-vdW-DF2 by 0.30 eV (59%). A second check judged r²SCAN+rVV10's mean errors by pass marks that we fixed beforehand. Its measurements are mostly of small molecules, and its desorptions mostly of weakly bound ones, near 200 K. The 55 free-energy barriers to desorption from metals were 22% off, mostly too high, which passes, but is no better than guessing one value for all (rev-vdW-DF2 was 30% off, mostly too low, and misses). Without Au and Ag r²SCAN+rVV10's error is 32%, which would miss. The 31 on bare oxides and graphite were 18% off, which passes (rev-vdW-DF2 was 29% off, and misses). The 20 prefactors of desorption were 1.5 decades off, mostly too high, which only just passes, but is no better than guessing one value for all. The 16 free-energy barriers to a first reaction on metals were 26% off, mostly too low, which misses (rev-vdW-DF2 was 26% off, mostly too low, and misses). The 14 free-energy barriers to a layer's decomposition on metals were 51% off, mostly too high, which misses, and is no better than guessing one value for all (rev-vdW-DF2 was 50% off, and misses). The worst was four times too high, in a perfect layer that left its fragments no free site, and 3 more layers gave no value. The 10 chances that a precursor reacts at a collision were 4.2 decades off, too high in 8, which misses, and is no better than guessing one value for all (rev-vdW-DF2 was 4.0 decades off, too high in 8, and misses). About half of those references are our estimates from the dose that saturates a face, whereas the calculation is for its best site. The 12 chances that H₂ or CH₄ reacts at a collision with a metal were 1.6 decades off, too high in 12, which passes (rev-vdW-DF2 was 1.0 decades off, too high in 10, and passes). The 43 full layers' densities were 27% off, which misses. On metals the outcome was right for 42 of 43 molecules that react on heating, and 18 of 27 that leave whole, which misses. Another 5 of its slowest cases hadn't ended. No rate was checked for a precursor of Mo, Ru or Hf, on a native oxide, or for any precursor on a layer.", "Of 30 random early layers that were searched again, twice as hard and from another seed, 28 (nine on conductors) were compared in r²SCAN+rVV10, as the other two had since been given another form. The full layer's count changed in 10 (36%), by one molecule in seven and by two in three, so its density is rough. At the same coverage the mean energy of adding moved by 0.05 eV on average (4% of its mean size), either way. The first molecule's moved by over 0.1 eV in five, and by 0.69 eV (32%) at most.", "A real native oxide is disordered, can have Cu(II) at its top, and has the metal beneath it. This slab has none of those, and no Cu that lacks a bond.", "Every molecule takes one form, that of the first on the clean face, and counts only if it lies about as close to the face as that. Later reactions, such as further bonds to the face or cross-links, are left out, as are the barriers to adding each molecule. The cell holds a whole number of molecules, so the density comes in steps of 0.70 per nm². A real layer has disorder and gaps that so small a cell can't show.", "Energies are electronic ones, extrapolated to no smearing, with no zero-point, thermal or entropy terms and no spin–orbit coupling. They hold for this slab and coverage, and the slab's size wasn't varied for this case.", "These are calculated steps on ideal slabs, and no forecast of whether or where a film grows, even where the methods agree. A rule that we built on such steps called 22 of 50 published cases of selective deposition rightly (44%), where always saying “no selectivity” gets 25."], "coverages": {"about": "An energy of adding is the equation's, for each molecule that was added since the row before, and is negative where that is favourable. Heights are those of each molecule's top atom above the clean face's four highest heavy atoms. The hidden share and the widest opening (a circle's diameter) are of the molecules' van der Waals spheres, seen from straight above. The spacing is the mean distance to the nearest molecule's foot. Charges are Bader's, for each molecule's largest fragment. All but the energies are r²SCAN+rVV10's.", "in_order": [{"molecules": 0, "per_nm2": 0.0, "protons_on_the_face": {"O–H": 8}, "dipole_e_Å": 0.01, "levels_from_the_vacuum_eV": {"highest_filled": -4.16, "lowest_empty": -3.01}}, {"molecules": 1, "per_nm2": 0.7, "energy_of_adding_eV": {"r²SCAN+rVV10": -0.18, "rev-vdW-DF2": -0.14, "optB88-vdW": -0.21, "HSE06-D3(BJ)": -0.2}, "bonds_to_the_face": {"O–Cu": {"for_each_molecule": 2.0, "mean_Å": 1.84}}, "heights_Å": [2.8], "spacing_Å": 12.0, "hidden_share": 0.13, "widest_opening_Å": 11.8, "charge_e": -0.6, "protons_on_the_face": {"O–H": 7}, "dipole_e_Å": 0.09, "levels_from_the_vacuum_eV": {"highest_filled": -4.05, "lowest_empty": -2.9}}, {"molecules": 2, "per_nm2": 1.4, "bonds_to_the_face": {"O–Cu": {"for_each_molecule": 2.0, "mean_Å": 1.85}}, "heights_Å": [2.8, 2.8], "spacing_Å": 4.2, "hidden_share": 0.25, "widest_opening_Å": 8.8, "charge_e": -0.61, "protons_on_the_face": {"O–H": 6}, "dipole_e_Å": 0.16, "levels_from_the_vacuum_eV": {"highest_filled": -3.97, "lowest_empty": -2.82}}, {"molecules": 3, "per_nm2": 2.1, "bonds_to_the_face": {"O–Cu": {"for_each_molecule": 2.0, "mean_Å": 1.85}}, "heights_Å": [2.8, 2.8, 2.8], "spacing_Å": 4.2, "hidden_share": 0.38, "widest_opening_Å": 5.5, "charge_e": -0.61, "protons_on_the_face": {"O–H": 5}, "dipole_e_Å": 0.24, "levels_from_the_vacuum_eV": {"highest_filled": -3.87, "lowest_empty": -2.72}}, {"molecules": 4, "per_nm2": 2.8, "bonds_to_the_face": {"O–Cu": {"for_each_molecule": 2.0, "mean_Å": 1.85}}, "heights_Å": [2.8, 2.8, 2.8, 2.8], "spacing_Å": 4.2, "hidden_share": 0.5, "widest_opening_Å": 4.2, "charge_e": -0.61, "protons_on_the_face": {"O–H": 4}, "dipole_e_Å": 0.3, "levels_from_the_vacuum_eV": {"highest_filled": -3.79, "lowest_empty": -2.64}}, {"molecules": 5, "per_nm2": 3.5, "bonds_to_the_face": {"O–Cu": {"for_each_molecule": 2.0, "mean_Å": 1.85}}, "heights_Å": [2.8, 2.8, 2.8, 2.8, 2.9], "spacing_Å": 4.2, "hidden_share": 0.62, "widest_opening_Å": 4.1, "charge_e": -0.61, "protons_on_the_face": {"O–H": 3}, "dipole_e_Å": 0.34, "levels_from_the_vacuum_eV": {"highest_filled": -3.74, "lowest_empty": -2.59}}, {"molecules": 6, "per_nm2": 4.2, "bonds_to_the_face": {"O–Cu": {"for_each_molecule": 2.0, "mean_Å": 1.85}}, "heights_Å": [2.8, 2.8, 2.8, 2.8, 2.8, 2.9], "spacing_Å": 4.2, "hidden_share": 0.73, "widest_opening_Å": 3.9, "charge_e": -0.61, "protons_on_the_face": {"O–H": 2}, "dipole_e_Å": 0.37, "levels_from_the_vacuum_eV": {"highest_filled": -3.7, "lowest_empty": -2.54}}, {"molecules": 7, "per_nm2": 4.9, "bonds_to_the_face": {"O–Cu": {"for_each_molecule": 2.0, "mean_Å": 1.85}}, "heights_Å": [2.8, 2.8, 2.8, 2.8, 2.8, 2.8, 2.9], "spacing_Å": 4.2, "hidden_share": 0.83, "widest_opening_Å": 3.1, "charge_e": -0.61, "protons_on_the_face": {"O–H": 1}, "dipole_e_Å": 0.39, "levels_from_the_vacuum_eV": {"highest_filled": -3.68, "lowest_empty": -2.53}}, {"molecules": 8, "per_nm2": 5.6, "is": "the full layer", "bonds_to_the_face": {"O–Cu": {"for_each_molecule": 2.0, "mean_Å": 1.85}}, "heights_Å": [2.8, 2.8, 2.8, 2.8, 2.8, 2.8, 2.8, 2.8], "spacing_Å": 4.2, "hidden_share": 0.93, "widest_opening_Å": 0.6, "charge_e": -0.61, "dipole_e_Å": 0.4, "levels_from_the_vacuum_eV": {"highest_filled": -3.66, "lowest_empty": -2.52}}]}, "full_layer": {"criterion": "By our own criterion the layer is full once further molecules would each gain over 0.5 eV less than the first, on average. That is the least limit that we use.", "molecules": 8, "per_nm2": 5.6, "beyond": "The search saw no open site left of the sort that this form needs.", "count_by_each_method_among_the_listed_coverages": {"r²SCAN+rVV10": 8, "rev-vdW-DF2": 8, "optB88-vdW": 8, "HSE06-D3(BJ)": 8}}, "values": [{"quantity": "the energy of adding the first molecule", "eV": {"r²SCAN+rVV10": -0.18, "rev-vdW-DF2": -0.14, "optB88-vdW": -0.21, "HSE06-D3(BJ)": -0.2}, "agreement": "The slab's 4 methods with dispersion agree on the sign, and span 0.07 eV, or 39% of r²SCAN+rVV10's value."}, {"quantity": "the mean energy of adding a molecule, up to the full layer", "eV": {"r²SCAN+rVV10": -0.2, "rev-vdW-DF2": -0.16, "optB88-vdW": -0.24, "HSE06-D3(BJ)": -0.2}, "agreement": "The slab's 4 methods with dispersion agree on the sign, and span 0.08 eV, or 40% of r²SCAN+rVV10's value."}], "structure": {"about": "The full layer as r²SCAN+rVV10 relaxed it, in Å, without the hydrogens on carbon. The vacuum lies along +z.", "cell_in_the_plane": [[11.96, 0.0], [0.0, 11.96]], "molecules": ["C 6.75 7.91 17.07; C 6.83 9.08 16.12; O 5.88 8.97 15.06", "C 3.76 4.91 17.07; C 3.85 6.09 16.12; O 2.90 5.98 15.06", "C 3.75 -1.07 17.07; C 3.85 0.10 16.12; O 2.90 0.00 15.06", "C 0.77 1.92 17.07; C 0.86 3.10 16.12; O -0.09 2.99 15.06", "C 0.77 7.90 17.07; C 0.85 9.08 16.12; O -0.10 8.97 15.06", "C 6.75 1.92 17.07; C 6.84 3.10 16.12; O 5.89 2.99 15.06", "C 9.74 4.91 17.07; C 9.83 6.09 16.12; O 8.88 5.98 15.06", "C 9.73 -1.07 17.07; C 9.83 0.10 16.12; O 8.88 0.00 15.06"], "atoms_of_the_face_that_they_are_bonded_to": "Cu 2.94 7.38 13.84; Cu 5.92 10.37 13.84; Cu 2.94 1.39 13.84; Cu 5.93 4.39 13.84; Cu 8.92 7.38 13.84; Cu -0.06 10.37 13.84; Cu 8.92 1.39 13.84; Cu -0.05 4.39 13.84; Cu 3.02 4.56 13.87; Cu 6.00 7.56 13.87; Cu 3.02 10.55 13.87; Cu 6.01 1.57 13.87; Cu 9.00 4.57 13.87; Cu 0.02 7.56 13.87; Cu 9.00 10.55 13.87; Cu 0.02 1.57 13.87"}, "run_times": ["search for a layer's packing with the learned potential PET-MAD and D3(BJ), 9 runs (128 to 192 atoms): 4 to 455 s each on 32 vCPUs (AMD EPYC).", "r²SCAN+rVV10 relaxation, with the learned potential PET-MAD choosing the steps, 3 runs (120 to 162 atoms): 28 to 77 s each on 16 vCPUs (AMD EPYC).", "r²SCAN+rVV10 single point, with a search for lower electronic states, 11 runs (120 to 168 atoms): 106 to 370 s each on 16 vCPUs (AMD EPYC, Intel Xeon).", "anneals by molecular dynamics, and relaxations with a learned potential, and not DFT, 8 runs (126 to 168 atoms): 107 to 204 s each on one shared H100.", "r²SCAN+rVV10 start of a relaxation, with the learned potential PET-MAD choosing the steps, 40 runs (126 to 168 atoms): 46 to 212 s each on 16 vCPUs (AMD EPYC, Intel Xeon).", "r²SCAN+rVV10 relaxation of a molecule in the DFT code, with the learned potential PET-MAD choosing the steps, 2 runs (3 to 9 atoms): 31 to 95 s each on 8 vCPUs (AMD EPYC, Intel Xeon).", "r²SCAN+rVV10 single point of a molecule in the DFT code, with a search for lower electronic states, 2 runs (3 to 9 atoms): 17 to 70 s each on 8 vCPUs (AMD EPYC, Intel Xeon).", "search for a layer's weakest molecule with the learned potential PET-MAD and D3(BJ) (184 atoms): 33 s on 16 vCPUs (AMD EPYC).", "rev-vdW-DF2 single point, with a search for lower electronic states, 10 runs (120 to 168 atoms): 51 to 268 s each on 16 vCPUs (AMD EPYC, Intel Xeon).", "optB88-vdW single point, with a search for lower electronic states, 10 runs (120 to 168 atoms): 74 to 292 s each on 16 vCPUs (AMD EPYC, Intel Xeon).", "HSE06-D3(BJ) single point, with a search for lower electronic states (120 atoms): 21 s on one H200.", "HSE06-D3(BJ) single point, with a search for lower electronic states, 9 runs (126 to 168 atoms): 558 to 1,837 s each on 16 vCPUs (AMD EPYC, Intel Xeon).", "rev-vdW-DF2 single point of a molecule in the DFT code, with a search for lower electronic states, 2 runs (3 to 9 atoms): 14 to 52 s each on 8 vCPUs (AMD EPYC, Intel Xeon).", "optB88-vdW single point of a molecule in the DFT code, with a search for lower electronic states, 2 runs (3 to 9 atoms): 14 to 53 s each on 8 vCPUs (AMD EPYC, Intel Xeon).", "HSE06-D3(BJ) single point of a molecule in the DFT code, with a search for lower electronic states, 2 runs (3 to 9 atoms): 16 to 54 s each on 8 vCPUs (AMD EPYC, Intel Xeon)."]}